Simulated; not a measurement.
{"formula": "C12H12AgN3O5", "space_group": "P-1", "property": "orbital make-up of the electronic states", "method": {"name": "r²SCAN+rVV10, with Löwdin's projections of the states", "program": "our DFT code", "known_error": "In our tests on 61 crystals, our DFT code and VASP agreed within 0.05 eV on a centre and 1 point on a share nine times in ten, but another choice of orbitals often changes a share by 10 to 60% of itself, and typically moves a centre by 0.1 eV, or by 0.3 for an early metal's d and 0.7 for a metal's p."}, "notes": ["Our DFT code projects the states on free atoms' orbitals, made orthogonal by Löwdin's method, and our own script averages over energy, so counts and shares are approximate.", "A shell's centre is the mean energy of the middle 80% of its filled states, over all its element's atoms, and its marks are the means around their 10% and 90% points. Its count includes its share of the bonds, so a formally empty shell has one too.", "Energies are from the valence-band top, and states are counted down to −12 eV. A shell may have gaps between its marks, so its centre is a mean and needn't be a level. Weight in a distant band can pull a mark far out, and the centre too.", "The shares of the highest filled and the lowest empty state are means over any states that are degenerate with them. Those within 0.3 eV can differ, since a flatter band nearby can outweigh that state.", "The rest of the states lies in shells that aren't named, such as most elements' outer s, or in no orbital, as between the atoms. Most metals' empty p shells aren't projected on, so their neighbours' counts and shares take in part of that weight.", "The remaining notes are on the crystal's structure and ground state.", "r²SCAN+rVV10 puts Cu's and Ag's filled d levels too high, so such a compound's gap is typically 0.6 to 1.1 eV too narrow, and can close."], "caution": "Some of these results are doubtful; see the notes after them.", "structure": {"cell": {"a": 6.6, "b": 8.519, "c": 11.607, "alpha": 74.53, "beta": 87.52, "gamma": 74.9}, "sites": [["Ag", "2i", 0.2003, 0.0258, 0.3654], ["C", "2i", -0.0135, -0.0091, 0.1218], ["C", "2i", 0.0488, 0.633, 0.531], ["C", "2i", 0.0771, 0.4585, 0.3954], ["C", "2i", 0.1252, 0.5921, 0.4271], ["C", "2i", 0.1513, 0.4188, 0.2836], ["C", "2i", 0.1906, 0.936, 0.9522], ["C", "2i", 0.1789, 0.9266, 0.0744], ["C", "2i", 0.2077, 0.3158, 0.1255], ["C", "2i", 0.3066, 0.4645, 0.106], ["C", "2i", 0.3127, 0.3292, 0.7995], ["C", "2i", 0.3672, 0.8478, 0.1513], ["C", "2i", 0.394, 0.243, 0.6999], ["O", "2i", 0.179, 0.9843, 0.574], ["O", "2i", 0.2441, 0.5292, 0.2096], ["O", "2i", 0.3748, 0.8251, 0.7289], ["O", "2i", 0.4724, 0.8084, 0.5503], ["O", "2i", 0.4712, 0.2474, 0.8952], ["N", "2i", 0.1266, 0.2957, 0.2467], ["N", "2i", 0.3456, 0.8702, 0.6189], ["N", "2i", 0.3934, 0.8588, 0.2574], ["H", "2i", -0.0273, -0.0161, 0.2164], ["H", "2i", 0.0861, 0.7367, 0.5552], ["H", "2i", 0.0782, 0.339, 0.0621], ["H", "2i", 0.2218, 0.6642, 0.3703], ["H", "2i", 0.2482, 0.5674, 0.0267], ["H", "2i", 0.1634, 0.3084, 0.835], ["H", "2i", 0.3382, 0.887, 0.914], ["H", "2i", 0.3051, 0.4638, 0.7745], ["H", "2i", 0.3005, 0.1607, 0.686], ["H", "2i", 0.3218, 0.2006, 0.1192], ["H", "2i", 0.4018, 0.3325, 0.6139], ["H", "2i", 0.4772, 0.4257, 0.1076]], "relaxed_in": "r²SCAN+rVV10", "starting_structure": "a measured one from the Crystallography Open Database"}, "values": {"filled_shells": {"Ag 4d": {"electrons_per_atom": 9.9, "centre_eV": -1.53, "lower_mark_eV": -3.4, "upper_mark_eV": -0.3}, "C 2p": {"electrons_per_atom": 2.7, "centre_eV": -5.73, "lower_mark_eV": -10.1, "upper_mark_eV": -2.2}, "O 2p": {"electrons_per_atom": 4.5, "centre_eV": -4.35, "lower_mark_eV": -9.1, "upper_mark_eV": -1.1}, "N 2p": {"electrons_per_atom": 3.1, "centre_eV": -5.18, "lower_mark_eV": -9.4, "upper_mark_eV": -0.9}, "H 1s": {"electrons_per_atom": 0.7, "centre_eV": -6.23, "lower_mark_eV": -10.9, "upper_mark_eV": -2.8}}, "shares_within_0.3_eV_of_the_valence_band_top_percent": {"Ag 4d": 42, "O 2p": 38, "N 2p": 10, "C 2p": 4, "H 1s": 1, "the rest": 4}, "shares_within_0.3_eV_of_the_conduction_band_bottom_percent": {"C 2p": 67, "N 2p": 20, "O 2p": 5, "H 1s": 3, "Ag 4d": 1, "the rest": 4}, "shares_of_the_highest_filled_state_percent": {"O 2p": 45, "Ag 4d": 39, "N 2p": 8, "C 2p": 4, "the rest": 3}, "shares_of_the_lowest_empty_state_percent": {"C 2p": 68, "N 2p": 20, "O 2p": 4, "H 1s": 3, "Ag 4d": 1, "the rest": 4}}, "ground_state": {"method": "r²SCAN+rVV10", "program": "our DFT code", "energy_above_hull_meV_per_atom": 376, "magnetic_order": "none"}, "notes_on_the_results": {"notes": ["What a shell has below the lowest energy that is counted, as in the 2s bands of N, O and F, is left out, so its count can be short. That limit may run through a band here, so the marks and centres of C 2p and H 1s may depend on it.", "The remaining notes are on the crystal's structure and ground state.", "The crystal's relaxation moved far from the starting structure.", "Its volume ends 6% smaller and its cell's a ends 7% shorter than in the measured structure from which it began. The calculation leaves out thermal and zero-point expansion."]}, "run_times": {"this_property": ["Our DFT code, r²SCAN+rVV10 single point with density of states (66 atoms, 48 k-points, 315-point k-mesh for the density of states): 5.2 min on 16 vCPUs (AMD EPYC)."]}}